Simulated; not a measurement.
{"formula": "HgAsP", "space_group": "R3m", "property": "band gap", "method": {"name": "HSE06, without phonons or spin–orbit coupling, but for the values that name the coupling", "program": "dft"}, "notes": ["The change that spin–orbit coupling makes to the gap is from HSE06 made self-consistent with it.", "In our tests on 16 gaps under 4 eV, HSE06 with the coupling was 0.2 eV narrower than measured on average, and it can be 1 eV narrower in an ionic crystal.", "Coordinates of k are in the reciprocal axes of the conventional cell."], "structure": {"cell": {"a": 3.414, "c": 22.035}, "sites": [["Hg", "3a", 0, 0, 0], ["As", "3a", 0, 0, 0.4755], ["P", "3a", 0, 0, 0.2016]], "relaxed_in": "r²SCAN+rVV10", "starting_structure": "a calculated one from the Alexandria database"}, "values": {"band_gap_eV": 0.77, "gap_type": "indirect", "valence_top_at": "Γ", "conduction_bottom_at": "zone-boundary point k = (0, 0.5, 1)", "least_direct_gap_eV": 1.47, "least_direct_gap_at": "zone-boundary point k = (0, 0.5, 1)", "band_gap_with_spin_orbit_eV": 0.7, "least_direct_gap_with_spin_orbit_eV": 1.4}, "ground_state": {"method": "r²SCAN+rVV10", "program": "dft", "energy_above_hull_meV_per_atom": 62, "band_gap_eV": 0.56, "band_gap_with_spin_orbit_eV": 0.49, "magnetic_order": "none"}, "notes_on_the_results": {"on_the_method": {"known_error": "In our tests on 27 semiconductors to which it gave under 1 eV, HSE06 missed the measured gap by 0.2 eV on average."}}, "run_times": {"this_property": ["HSE06 single point with band energies, 2 runs (3 atoms): 5 s (50 k-points, bands at 2 k-points) and 14 s (256 k-points, bands at 4 k-points) on 16 vCPUs (AMD EPYC).", "HSE06+SOC single point with band energies (3 atoms, 50 k-points, bands at 2 k-points): 27 s on 16 vCPUs (AMD EPYC).", "Together these used 12 vCPU-minutes."]}}